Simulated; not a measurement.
{"formula": "Mn3Se2S2", "space_group": "P-1", "property": "orbital make-up of the electronic states", "method": {"name": "r²SCAN, with Löwdin's projections of the states", "program": "our DFT code", "known_error": "In our tests on 61 crystals, our DFT code and VASP agreed within 0.05 eV on a centre and 1 point on a share nine times in ten, but another choice of orbitals often changes a share by 10 to 60% of itself, and typically moves a centre by 0.1 eV, or by 0.3 for an early metal's d and 0.7 for a metal's p."}, "notes": ["Our DFT code projects the states on free atoms' orbitals, made orthogonal by Löwdin's method, and our own script averages over energy, so counts and shares are approximate.", "A shell's centre is the mean energy of the middle 80% of its filled states, over all its element's atoms, and its marks are the means around their 10% and 90% points. Its count includes its share of the bonds, so a formally empty shell has one too.", "Energies are from the Fermi level, and states are counted down to −12 eV, or −17 for Se 4p and S 3p. A shell may have gaps between its marks, so its centre is a mean and needn't be a level. Weight in a distant band can pull a mark far out, and the centre too.", "Densities of states are of both spins, and are converged to about 5%, except beside narrow peaks and in dips. Those at the Fermi level are averaged over about 0.1 eV, so beside a steep edge they take in its tail.", "The rest of the states lies in shells that aren't named, such as most elements' outer s, or in no orbital, as between the atoms. Most metals' empty p shells aren't projected on, so their neighbours' counts and shares take in part of that weight.", "These states are calculated without spin–orbit coupling, which would split Se 4p.", "The remaining notes are on the crystal's structure and ground state.", "Without a U, r²SCAN can turn an insulating sulfide or selenide with moments into a metal, as r²SCAN did GaV₄S₈ in our tests, though most such metals had no gap in HSE06 either.", "r²SCAN can give a metal moments that are too large, or that the real one lacks, and can choose the wrong order.", "r²SCAN's large moments on Mn made several metals' volumes over 5% too large in our tests."], "caution": "The crystal's structure or ground state is in some doubt; see the notes after the results.", "values": {"filled_shells": {"Mn 3d": {"electrons_per_atom": 5.3, "centre_eV": -3.28, "lower_mark_eV": -4.8, "upper_mark_eV": -1.4}, "Se 4p": {"electrons_per_atom": 4.8, "centre_eV": -3.13, "lower_mark_eV": -5.4, "upper_mark_eV": -0.9}, "S 3p": {"electrons_per_atom": 4.9, "centre_eV": -3.42, "lower_mark_eV": -5.3, "upper_mark_eV": -1.1}}, "states_at_the_fermi_level_per_eV_per_atom": 0.14, "mean_states_per_eV_per_atom_in_ranges_from_the_fermi_level": {"−1.5 to 0 eV": 0.48, "−0.3 to 0 eV": 0.3, "0 to 0.3 eV": 0.11, "0 to 1.5 eV": 0.2}, "shares_at_the_fermi_level_percent": {"Se 4p": 38, "Mn 3d": 36, "S 3p": 20, "the rest": 5}, "states_at_the_fermi_level_per_eV_per_atom_of_its_element": {"Mn 3d": 0.12, "Se 4p": 0.19, "S 3p": 0.098}}, "structure": {"cell": {"a": 3.787, "b": 6.251, "c": 6.726, "alpha": 63.13, "beta": 76.13, "gamma": 84.76}, "sites": [["Mn", "1a", 0, 0, 0], ["Mn", "2i", 0.3001, 0.3073, 0.4595], ["Se", "2i", 0.3843, 0.037, 0.2654], ["S", "2i", 0.1189, 0.4407, 0.7459]], "relaxed_in": "r²SCAN", "starting_structure": "a calculated one from the Alexandria database"}, "ground_state": {"method": "r²SCAN", "program": "our DFT code", "energy_above_hull_meV_per_atom": 51, "magnetic_order": "antiferromagnetic"}, "notes_on_the_results": {"notes": ["Within 1.5 eV of the Fermi level the density of states, per eV and atom and averaged over about 0.1 eV, is highest (0.65) at −0.95 eV. Unaveraged, it is under 0.002, as in a gap or a very light band, from about +1.07 to +1.42 eV.", "The remaining notes are on the crystal's structure and ground state.", "The crystal's relaxation began in space group C2/m with 7 atoms in the primitive cell, and didn't keep that symmetry.", "Against the structure on which the magnetic orders were first compared, the lowest one's relaxation strains the crystal by up to 7.9% and shifts atoms by up to 0.13 Å."]}, "run_times": {"this_property": ["Our DFT code, r²SCAN single point with density of states (14 atoms, 210 k-points, 1,320-point k-mesh for the density of states, spin-polarised): 2.0 min on 16 vCPUs (AMD EPYC)."]}}